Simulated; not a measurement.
{"formula": "Ba2GdInSe5", "space_group": "Cmc2_1", "property": "relaxed structure and ground state", "method": {"name": "optB86b-vdW", "program": "VASP 6.6.1", "in_general": "The crystal is relaxed with density functional theory in VASP, a plane-wave PAW code, using optB86b-vdW, a nonlocal van der Waals functional, with spin. DFT starts from a learned potential's guess (PET-MAD or PET-OMat) where that lies near the starting structure, and from the starting structure too where the guess goes far. A few collinear magnetic orders are tried wherever a moment survives, and the relaxation keeps the starting symmetry unless such an order lowers it. All this is at 0 K, for perfectly ordered crystals, without zero-point energy, spin–orbit coupling or a Hubbard U. VASP gives the energies, forces and stresses, and our own optimiser moves the atoms and the cell, with the stress corrected for the finite cutoff."}, "caution": "Some of these results are doubtful; see the notes after them.", "structure": {"cell": {"a": 4.294, "b": 18.805, "c": 13.269}, "sites": [["Ba", "4a", 0, 0.1173, 0], ["Ba", "4a", 0, 0.132, 0.3683], ["Gd", "4a", 0, 0.2103, 0.6661], ["In", "4a", 0, 0.4497, 0.2445], ["Se", "4a", 0, 0.0489, 0.6285], ["Se", "4a", 0, 0.2914, 0.0236], ["Se", "4a", 0, 0.3133, 0.3168], ["Se", "4a", 0, 0.3583, 0.6818], ["Se", "4a", 0, 0.4943, 0.9194]], "relaxed_in": "optB86b-vdW", "starting_structure": "a measured one from the Crystallography Open Database", "before_relaxation": {"space_group": "Cmc2_1", "cell": {"a": 4.269, "b": 18.79, "c": 13.269}, "sites": [["Ba", "4a", 0, 0.1166, 0], ["Ba", "4a", 0, 0.1319, 0.3678], ["Gd", "4a", 0, 0.2109, 0.664], ["In", "4a", 0, 0.4485, 0.2447], ["Se", "4a", 0, 0.0491, 0.6321], ["Se", "4a", 0, 0.2909, 0.0217], ["Se", "4a", 0, 0.3138, 0.314], ["Se", "4a", 0, 0.3581, 0.6814], ["Se", "4a", 0, 0.495, 0.9157]]}}, "values": {"volume_Å3_per_atom": 29.77, "density_g_per_cm3": 5.84, "formation_energy_eV_per_atom": -1.7, "band_gap_eV": 1.0, "least_direct_gap_eV": 1.0, "magnetic_order": "antiferromagnetic", "net_spin_moment_μB_per_formula_unit": 0.0, "largest_atomic_spin_moment_μB": 6.89}, "measured": ["Measured at 153 K: a = 4.269 Å, b = 18.790 Å and c = 13.269 Å (Yin et al., Inorganic Chemistry, 2012; COD 4329521). The relaxed volume is 0.7% larger. In the measured cell, the relaxed fractional coordinates put every atom within 0.06 Å of its measured place."], "notes_on_the_results": {"notes": ["Relaxed Ba₂GdInSe₅: space group Cmc2_1, 18 atoms in the primitive cell, 29.77 Å³ per atom, 5.84 g/cm³", "Neighbours: Ba1 and Ba2 have 8 Se at 3.26 to 3.79 Å. Gd has 6 Se at 2.79 to 3.08 Å [GdSe₆ octahedron, uneven bonds, angles 83 to 97°]. In has 4 Se (1 at 2.55, 2 at 2.64 and 1 at 2.74 Å) [InSe₄, with angles of 94, 102, 109 and 122°]. Se1 has 2 In at 2.64 Å (109° apart), 1 Gd at 3.08 Å and 2 Ba at 3.56 and 3.79 Å. Se2 has 2 Gd at 2.86 Å (97° apart) and 3 Ba (1 at 3.29 and 2 at 3.31 Å). Se3 has 1 In at 2.74 Å, 2 Gd at 2.97 Å and 3 Ba (1 at 3.48 and 2 at 3.50 Å). Se4 has 1 Gd at 2.79 Å and 4 Ba (2 at 3.26 and 2 at 3.28 Å). Se5 has 1 In at 2.55 Å and 4 Ba (2 at 3.27 and 2 at 3.33 Å). The shortest Gd–In distance is 3.84 Å.", "Formation energy: −1.700 eV per atom, from bcc Ba (space group Im-3m), hcp Gd (space group P6_3/mmc, antiferromagnetic in optB86b-vdW, unlike the real metal), tetragonal In (space group I4/mmm) and trigonal Se (space group P3_121).", "Magnetism: undecided, since the lowest states are too close to rank with confidence. One has a net moment of 7.0 μB per formula unit, and the results here are for another, which is antiferromagnetic, with no net moment. Spins are parallel out to 4.29 Å, and opposed in all of the Gd–Gd pairs at 7.13 Å and in none at 8.59 Å. The spins form alternating (001) layers, 6.6 Å apart. The moments within atomic spheres, whose radii are about 0.4 of each atom's shortest bond and so grow with it, are Gd ±6.89 μB.", "No state is clearly lower than this one, of those found from seven collinear starts. On the structure relaxed from parallel spins, rougher runs with fewer k-points give the states these energies in meV per Gd, by the share of Gd–Gd pairs that are opposed: all at 4.29 Å, half at 7.13 Å and half at 9.64 Å, −2.4; none at 4.29 Å, all at 7.13 Å and all at 9.64 Å, −0.3; none at 4.29 Å, half at 7.13 Å and all at 9.64 Å, −0.3; this order (none at 4.29 Å, all at 7.13 Å and none at 9.64 Å), −0.2; parallel, 0. With the full k-points, and relaxed only where that promised a gain, this state lies 0.2 meV per Gd below parallel spins. Relaxing this order promised next to no gain, so its structure is the one to which the parallel start relaxed. The gap depends on the order: in optB86b-vdW and on the same k-points, the other state, with a net moment of 7.0 μB per formula unit, has a gap that is 0.06 eV narrower. The list leaves out further states, from −0.2 up.", "Band gap (optB86b-vdW): 1.00 eV, direct, at Γ."]}, "run_times": {"this_calculation": ["VASP, optB86b-vdW single point, 14 runs (spin-polarised): from 1.7 min (18 atoms, 10 k-points, light settings) to 37 min (36 atoms, 40 k-points) on 32 vCPUs, summing to 2.4 h.", "The learned potential PET-OMat, finite-difference Hessian to precondition DFT's relaxation, 2 runs (18 atoms): 10 to 12 s each on 4 vCPUs (AMD EPYC).", "VASP, optB86b-vdW relaxation, 2 runs (18 atoms, spin-polarised): 8.1 min (10 k-points, 4 steps) and 15 min (20 k-points, 3 steps) on 32 vCPUs (AMD EPYC).", "VASP, optB86b-vdW single point with band energies (18 atoms, 80 k-points, bands at 82 k-points, spin-polarised): 32 min on 32 vCPUs (AMD EPYC).", "Together these used 105 vCPU-hours."]}}